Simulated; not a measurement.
{"formula": "ScIn2NpO8", "space_group": "Cmmm", "property": "relaxed structure and formation energy", "method": {"name": "r²SCAN", "program": "dft", "known_error": "On compounds of Pa to Cm in our tests, with or without rVV10, it missed over 50 measured formation enthalpies by 0.07 to 0.08 eV per atom and 147 volumes by 2.2% on average."}, "notes": ["A learned potential took the relaxation's first steps, and DFT finished it. No distortion of lower symmetry was looked for, except any that an order of spins or orbitals brings, so the crystal may be unstable against one.", "The values with spin–orbit coupling rest on a further run, with no atom moved. All the others leave it out. With Pa to Cm we haven't tested the coupling's effect on the formation energy against measurement, and it can differ much between functionals and between programs.", "The hull is built from a list of measured and predicted phases of these elements, in the same method. Most of those were relaxed by a learned potential and then loosely by DFT, which in a few left the potential's cell as it was.", "In our tests the cohesive energies of 22 transition metals missed by 0.4 eV per atom on average, and a compound carries its elements' errors in proportion.", "In our tests the cohesive energies of Th to Cm missed by up to 1 eV per atom.", "A label such as O1 counts that element's sites, in the structure's order.", "Our list of phases has no other structure of this formula, so none was compared.", "Neptunium has no stable isotope, so this crystal is radioactive.", "Where empty 5f levels set the gap, that in r²SCAN can be far narrower than a hybrid functional's, and we haven't tested it against measurement.", "With spin–orbit coupling a gap in r²SCAN is usually too narrow, so it needn't be nearer the real one than the gap without."], "caution": "Some of these results are doubtful; see the notes after them.", "structure": {"cell": {"a": 6.836, "b": 7.04, "c": 6.559}, "sites": [["Sc", "2a", 0, 0, 0], ["In", "4l", 0, 0.5, 0.2394], ["Np", "2d", 0, 0, 0.5], ["O", "4g", 0.2968, 0, 0], ["O", "4h", 0.3004, 0, 0.5], ["O", "8n", 0, 0.1821, 0.2669]], "relaxed_in": "r²SCAN", "before_relaxation": {"source": "a calculated one from the Alexandria database", "space_group": "Cmmm", "cell": {"a": 6.913, "b": 7.164, "c": 6.604}, "sites": [["Sc", "2a", 0, 0, 0], ["In", "4l", 0, 0.5, 0.2397], ["Np", "2d", 0, 0, 0.5], ["O", "4g", 0.2962, 0, 0], ["O", "4h", 0.3003, 0, 0.5], ["O", "8n", 0, 0.1804, 0.2671]]}}, "values": {"formation_energy_eV_per_atom": -2.511, "energy_above_hull_meV_per_atom": 70, "cohesive_energy_eV_per_atom": 5.5, "band_gap_eV": 0.67, "gap_is_direct": false, "least_direct_gap_eV": 0.74, "density_g_per_cm3": 6.73, "volume_Å3_per_atom": 13.15, "magnetic_order": "none", "formation_energy_with_spin_orbit_eV_per_atom": -2.543, "band_gap_with_spin_orbit_eV": 0.56, "least_direct_gap_with_spin_orbit_eV": 0.56, "dimensions_of_bonding": 3, "is_polar": false, "nearest_neighbours_Å": {"Np–O": 2.0, "Sc–O": 2.03, "In–O": 2.1}, "neighbours": {"Sc": "6 O (2 at 2.03 and 4 at 2.17 Å) [ScO₆ octahedron, angles 72 to 108°]", "In": "6 O (2 at 2.10, 2 at 2.19 and 2 at 2.25 Å) [InO₆ octahedron, angles 77 to 100°]", "Np": "6 O (4 at 2.00 and 2 at 2.05 Å) [NpO₆ octahedron, angles 80 to 100°]", "O1": "1 Sc at 2.03 Å and 2 In at 2.10 Å", "O2": "1 Np at 2.05 Å and 2 In at 2.19 Å", "O3": "1 Np at 2.00 Å, 1 Sc at 2.17 Å and 1 In at 2.25 Å"}, "shortest_distances_of_other_pairs_Å": {"In–In": 3.14, "Sc–Np": 3.28, "Sc–In": 3.76, "In–Np": 3.82}, "lowest_mixture_of_other_formulas": [{"formula": "In2O3", "space_group": "Ia-3", "share_of_atoms": 0.417, "formation_energy_eV_per_atom": -1.851, "structure_is_from": "the Materials Project"}, {"formula": "Sc2NpO6", "space_group": "P4_2/mnm", "share_of_atoms": 0.375, "formation_energy_eV_per_atom": -3.502, "structure_is_from": "Alexandria"}, {"formula": "NpO3", "space_group": "I4/mcm", "share_of_atoms": 0.167, "formation_energy_eV_per_atom": -2.971, "structure_is_by_analogy": true}, {"formula": "O2", "space_group": "C2/m", "share_of_atoms": 0.042, "formation_energy_eV_per_atom": -0.028, "structure_is_from": "the Materials Project"}], "energy_above_that_mixture_meV_per_atom": 70}, "notes_on_the_results": {"notes": ["With a gap as narrow as this crystal's, r²SCAN can put the wrong valley lowest, as it does in Ge.", "Through its 6 O, Sc shares edges with 2 Np, and corners with 8 In. Through its 6 O, In shares edges with 2 In, and corners with 4 Sc and 4 Np. Through its 6 O, Np shares edges with 2 Sc, and corners with 8 In.", "The formation energy is relative to hcp Sc (ferromagnetic in r²SCAN, unlike the real metal; the moments lower that metal by about 40 meV per Sc atom), tetragonal In, α-Np and O₂ molecules.", "No moments survive from a start with parallel spins.", "The band gap is indirect, from Γ to the zone-boundary point k = (0, 1, 0). The least direct gap lies at Γ. Here k is in the reciprocal axes of the conventional cell.", "Spin–orbit coupling changes the gap by at most a third, and on average narrows the direct gaps by under a third of the least one, so the bands are taken not to be inverted by it."]}, "run_times": {"relaxation_and_ground_state": ["The learned potential PET-OMat, first guess at the structure, which DFT may not use (12 atoms): 10 s on 4 vCPUs (Intel Xeon).", "r²SCAN single point, 3 runs (12 atoms): from 11 s (72 k-points) to 34 s (256 k-points) on 4 vCPUs, summing to 58 s.", "r²SCAN single point (12 atoms, 72 k-points, spin-polarised): 23 s on 16 vCPUs (Intel Xeon).", "r²SCAN relaxation (12 atoms, 108 k-points, 7 steps): 88 s on 4 vCPUs (Intel Xeon).", "r²SCAN single point with band energies (12 atoms, 150 k-points, bands at 145 k-points): 23 s on 16 vCPUs (Intel Xeon).", "r²SCAN single point with band energies (12 atoms, 150 k-points, bands at 8 k-points): 26 s on 4 vCPUs (Intel Xeon).", "r²SCAN+SOC single point with band energies, 2 runs (12 atoms, 72 k-points): 22 s (bands at 12 k-points) and 85 s (with a search for the band edges over many further k-points) on 16 vCPUs (Intel Xeon).", "Together these used 53 vCPU-minutes."]}}